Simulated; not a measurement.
{"formula": "Sc2Si2O7", "space_group": "C2/m", "property": "surface energy and band edges", "of": {"face": "(1 1 0)", "termination": "2 O, with Sc at 0.43 Å beneath it as cut"}, "method": {"name": "r²SCAN on a slab, with HSE06 for the band edges that are marked so", "program": "dft", "known_error": "In our tests on ten faces, ionisation energies were on average 0.4 eV off in HSE06 and 0.8 in r²SCAN, and up to 1.1 and 1.7 too low (MgO), and seven faces' affinities 0.3 and 0.4 eV off on average, and up to 0.9 and 1.2; the surface energy is untested."}, "notes": ["The band edges are the crystal's own, and leave out the face's states in the gap.", "The cut breaks 16.1 Sc–O (2.10 to 2.19 Å) bonds per nm², for the two new faces together.", "The slab is bare and stoichiometric. A learned potential (PET-OMat) chose its cut and starting positions, from which r²SCAN relaxed it, with its middle held. A reconstruction may have been missed.", "The remaining notes are on the crystal's structure and ground state.", "The gap in r²SCAN is typically 20 to 30% too narrow, by our tests."], "values": {"surface_energy_J_per_m2": 1.04, "ionisation_energy_eV": 7.9, "electron_affinity_eV": 2.95, "ionisation_energy_hse06_eV": 8.69, "electron_affinity_hse06_eV": 2.3, "gap_at_face_eV": 4.53, "filled_surface_states_above_valence_top_eV": 0.42, "tensile_surface_stress_averaged_over_directions_N_per_m": 2.2, "outer_atoms_move_out_from_slab_middle_A": {"O": {"least": -0.16, "greatest": 0.07}}}, "structure": {"cell": {"a": 6.514, "b": 8.499, "c": 4.688, "beta": 102.8}, "sites": [["Sc", "4g", 0, 0.3097, 0], ["Si", "4i", 0.224, 0, 0.408], ["O", "2c", 0, 0, 0.5], ["O", "4i", 0.3939, 0, 0.7205], ["O", "8j", 0.236, 0.1576, 0.2132]], "relaxed_in": "r²SCAN", "starting_structure": "a measured one from the Crystallography Open Database", "slab": {"atoms": 44, "thickness_A": 20.4, "surface_cell": {"a": 4.69, "b": 5.35, "gamma": 82.3}}}, "ground_state": {"method": "r²SCAN", "program": "dft", "energy_above_hull_meV_per_atom": 0, "magnetic_order": "none"}, "run_times": {"this_property": ["The learned potential PET-OMat, screening and relaxations of candidate slabs, 3 runs (at most 128 atoms): from 57 s (1 face) to 8.1 min (14 faces) on 16 vCPUs (Intel Xeon), summing to 11 min.", "r²SCAN relaxation in a fixed cell, 6 runs (cell with vacuum): from 27 s (33 atoms, 12 k-points, 5 steps) to 3.1 min (66 atoms, 9 k-points, 7 steps) on 16 vCPUs, summing to 8.3 min.", "r²SCAN single point, 7 runs (cell with vacuum): from 7 s (44 atoms, 6 k-points) to 27 s (44 atoms, 12 k-points) on 16 vCPUs, summing to 2.4 min.", "r²SCAN single point, 5 runs: from 3 s (11 atoms, 100 k-points) to 9 s (33 atoms, 9 k-points, cell with vacuum) on 4 vCPUs (AMD EPYC), summing to 27 s.", "r²SCAN single point with band energies, 3 runs (cell with vacuum): from 40 s (44 atoms, 20 k-points, bands at 38 k-points) to 2.0 min (66 atoms, 12 k-points, bands at 29 k-points) on 16 vCPUs, summing to 3.7 min.", "r²SCAN single point with band energies, 2 runs (11 atoms, bands at 1 k-point): 2 s (48 k-points) and 3 s (75 k-points) on 4 vCPUs (AMD EPYC).", "HSE06 single point with band energies (11 atoms, 48 k-points, bands at 2 k-points): 15 s on 16 vCPUs (AMD EPYC).", "HSE06 single point, 3 runs (cell with vacuum): from 89 s (33 atoms, 9 k-points) to 7.2 min (44 atoms, 6 k-points) on 16 vCPUs, summing to 10 min.", "Together these used 9.7 vCPU-hours.", "These runs were for 3 cuts of its faces together."]}}